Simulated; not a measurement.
{"formula": "CaAu6In2", "space_group": "C2/m", "property": "optical response and colour of a metal", "method": {"name": "r²SCAN", "program": "dft", "known_error": "In our tests on 21 metals, its reflectance near 633 nm missed the measured one by 4 percentage points in the median, but by 19 to 28 in copper, TiN and AuAl₂, and in an earlier test by 38 in VN."}, "notes": ["The spectrum is that of independent particles, without local fields or spin–orbit coupling. The free electrons' damping isn't calculated, but taken as 0.1 eV. The transitions between bands are smeared by 0.1 eV, and their lifetimes, which would smooth peaks and dips, are left out.", "A reflectance is a flat surface's at normal incidence, and the colour is that of its mirror reflection in daylight. They and ε are means over polarisations. The film is free-standing and has that mean ε, and the sunlight is AM1.5G. The sphere is far smaller than the wavelength, and a value for a range is a mean over photon energy.", "r²SCAN puts the filled d bands of Au too high, so any transitions from them begin too low, in a true metal by some tenths of an eV.", "The lowest plasmon is taken as the first energy at which ε₁ rises through zero with an ε₂ under 2, or under 5 if that zero is sharp. The strongest peak of energy loss can lie far higher. Over 8 eV ε₁ often grazes zero, so the plasmon can be many eV wide, and another zero could have counted. Its energy hasn't been tested against measurement."], "structure": {"cell": {"a": 5.354, "b": 14.719, "c": 5.155, "beta": 119.8}, "sites": [["Ca", "2a", 0, 0, 0], ["Au", "4i", 0.3467, 0, 0.6743], ["Au", "8j", 0.1432, 0.3285, 0.8226], ["In", "4h", 0, 0.1577, 0.5]], "relaxed_in": "r²SCAN", "starting_structure": "a calculated one from the Alexandria database"}, "values": {"unscreened_plasma_energy_of_free_electrons_eV": 5.44, "least_unscreened_plasma_energy_over_polarisations_eV": 5.06, "polarisation_of_plasmon_and_onset": "in the direction in which the crystal conducts best", "lowest_plasmon_eV": 10.6, "interband_onset_eV": null, "reflectance_percent": {"450 nm": 67, "550 nm": 70, "633 nm": 72, "650 nm": 71}, "permittivity_at_633_nm": {"ε1": -16, "ε2": 22}, "interband_ε2": {"0.5 eV": 78, "0.75 eV": 73, "1 eV": 52, "1.25 eV": 36, "1.5 eV": 31, "2 eV": 21, "3 eV": 7.6, "5 eV": 4.7}, "plasmonic_quality_−ε1/ε2_at_633_nm": 0.72, "colour_CIELAB": {"L*": 87, "a*": 0, "b*": 3, "C*": 3}, "sunlight_absorbed_by_an_opaque_piece_percent": 28, "daylight_through_a_10_nm_film_percent": 22, "width_of_hyperbolic_range_eV": 0.0, "absorption_of_a_small_sphere_in_water_um2_per_um3": {"400 to 700 nm": 17, "700 to 1350 nm": 3.3}, "mean_interband_ε2_from_800_to_2500_nm": 53}, "ground_state": {"method": "r²SCAN", "program": "dft", "energy_above_hull_meV_per_atom": 74, "magnetic_order": "none"}, "notes_on_the_results": {"notes": ["The free electrons' plasma energy is 5.44 eV (5.9 at 18° from a, 5.3 at 12° from c and 5.1 along b). The plasmon is given for light polarised in the direction in which the crystal conducts best. With the transitions between bands, the lowest plasmon lies at 10.60 eV, where that polarisation's ε₁ rises through zero and ε₂, with the free electrons' part, is 1.8.", "For light polarised in the direction in which the crystal conducts best, the ε₂ of the transitions between bands is already over 1 at 0.3 eV, the lowest energy that is looked at, so no onset is given. A clear window, in which it stays under 1 just above the plasmon, is looked for only where the plasmon lies under 5 eV.", "At 633 nm, depending on the polarisation, the reflectance runs from 70 to 74%, a contrast of 4 points.", "The absorption of a small sphere of it in water has no strong, clear peak between 0.5 and 5 eV, but rises to 85 μm² per μm³ by 5 eV. The sphere's plasmon needs ε₁ near −3.5 and a small ε₂."]}, "run_times": {"this_property": ["r²SCAN single point with independent-particle optics (9 atoms, 375 k-points, 134 bands, k·p interpolation between the k-points): 3.1 min on 4 vCPUs (AMD EPYC)."]}}